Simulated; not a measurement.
{"formula": "Mo12NiSi3", "space_group": "Pmmm", "property": "optical response and colour of a metal", "method": {"name": "r²SCAN", "program": "dft", "known_error": "In our tests on 21 metals, its reflectance near 633 nm missed the measured one by 4 percentage points in the median, but by 19 to 28 in copper, TiN and AuAl₂, and in an earlier test by 38 in VN."}, "notes": ["The spectrum is that of independent particles, without local fields or spin–orbit coupling. The free electrons' damping isn't calculated, but taken as 0.1 eV. The transitions between bands are smeared by 0.1 eV, and their lifetimes, which would smooth peaks and dips, are left out.", "A reflectance is a flat surface's at normal incidence, and the colour is that of its mirror reflection in daylight. They and ε are means over polarisations. The film is free-standing and has that mean ε, and the sunlight is AM1.5G. The sphere is far smaller than the wavelength, and a value for a range is a mean over photon energy.", "The lowest plasmon is taken as the first energy at which ε₁ rises through zero with an ε₂ under 2, or under 5 if that zero is sharp. The strongest peak of energy loss can lie far higher. Over 8 eV ε₁ often grazes zero, so the plasmon can be many eV wide, and another zero could have counted. Its energy hasn't been tested against measurement."], "structure": {"cell": {"a": 4.877, "b": 4.878, "c": 9.762}, "sites": [["Mo", "2m", 0, 0.2471, 0], ["Mo", "2n", 0, 0.2513, 0.5], ["Mo", "2s", 0.5, 0, 0.1256], ["Mo", "2s", 0.5, 0, 0.3752], ["Mo", "4x", 0.2492, 0.5, 0.249], ["Ni", "1f", 0.5, 0.5, 0], ["Si", "1h", 0.5, 0.5, 0.5], ["Si", "2q", 0, 0, 0.2496]], "relaxed_in": "r²SCAN", "starting_structure": "a calculated one from the Materials Project"}, "values": {"unscreened_plasma_energy_of_free_electrons_eV": 3.73, "least_unscreened_plasma_energy_over_polarisations_eV": 2.65, "polarisation_of_plasmon_and_onset": "along a", "lowest_plasmon_eV": 23.16, "interband_onset_eV": null, "reflectance_percent": {"450 nm": 60, "550 nm": 61, "633 nm": 62, "650 nm": 62}, "permittivity_at_633_nm": {"ε1": 2.4, "ε2": 36}, "interband_ε2": {"0.5 eV": 130, "0.75 eV": 72, "1 eV": 53, "1.25 eV": 43, "1.5 eV": 40, "2 eV": 35, "3 eV": 24, "5 eV": 14}, "colour_CIELAB": {"L*": 82, "a*": 0, "b*": 1, "C*": 1}, "sunlight_absorbed_by_an_opaque_piece_percent": 35, "daylight_through_a_10_nm_film_percent": 12, "width_of_hyperbolic_range_eV": 0.0, "absorption_of_a_small_sphere_in_water_um2_per_um3": {"400 to 700 nm": 8.7, "700 to 1350 nm": 3.3}, "mean_interband_ε2_from_800_to_2500_nm": 61}, "ground_state": {"method": "r²SCAN", "program": "dft", "energy_above_hull_meV_per_atom": 18, "magnetic_order": "none"}, "notes_on_the_results": {"notes": ["The free electrons' plasma energy is 3.73 eV (4.2 along a, 4.2 along b and 2.7 along c). The plasmon is given for light polarised along a, where the crystal conducts best. That polarisation's ε₁ first rises through zero at 1.33 eV, but with an ε₂ of 39 that is too damped to count as a plasmon. The lowest zero that is sharp, or has little loss, is the plasmon at 23.16 eV.", "For light polarised along a, the ε₂ of the transitions between bands is already over 1 at 0.3 eV, the lowest energy that is looked at, so no onset is given. A clear window, in which it stays under 1 just above the plasmon, is looked for only where the plasmon lies under 5 eV.", "At 633 nm, depending on the polarisation, it reflects 60% along a, 63% along b and 62% along c, a contrast of 2 points by the unrounded values.", "The absorption of a small sphere of it in water has no strong, clear peak between 0.5 and 5 eV, but rises to 37 μm² per μm³ by 5 eV. The sphere's plasmon needs ε₁ near −3.5 and a small ε₂.", "From 1.03 eV to 1.33 eV, ε₁ is negative for one polarisation and positive for another, and that is the widest of several such stretches. But to count as hyperbolic it has to be larger in size than ε₂ in both, and no such range is 0.05 eV wide. Within that stretch it comes nearest at 1.12 eV, where ε is −6.8 + 44i along a, 2.2 + 47i along b and −6.3 + 55i along c."]}, "run_times": {"this_property": ["r²SCAN single point with independent-particle optics (16 atoms, 294 k-points, 147-point k-mesh for the optics, 239 bands, k·p interpolation between the k-points): 4.3 min on 4 vCPUs (Intel Xeon Platinum 8375C)."]}}